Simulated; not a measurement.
{"formula": "Eu4OI6", "space_group": "P6_3mc", "property": "orbital make-up of the electronic states", "method": {"name": "r²SCAN+rVV10, with Löwdin's projections of the states", "program": "our DFT code", "known_error": "In our tests on 61 crystals, our DFT code and VASP agreed within 0.05 eV on a centre and 1 point on a share nine times in ten, but another choice of orbitals often changes a share by 10 to 60% of itself, and typically moves a centre by 0.1 eV, or by 0.3 for an early metal's d and 0.7 for a metal's p."}, "notes": ["Our DFT code projects the states on free atoms' orbitals, made orthogonal by Löwdin's method, and our own script averages over energy, so counts and shares are approximate.", "A shell's centre is the mean energy of the middle 80% of its filled states, over all its element's atoms, and its marks are the means around their 10% and 90% points. Its count includes its share of the bonds, so a formally empty shell has one too.", "What a shell has below the lowest energy that is counted, as in the 2s bands of N, O and F, is left out, so its count can be short.", "Energies are from the valence-band top, and states are counted down to −12 eV. A shell may have gaps between its marks, so its centre is a mean and needn't be a level. Weight in a distant band can pull a mark far out, and the centre too.", "The shares of the highest filled and the lowest empty state are means over any states that are degenerate with them. Those within 0.3 eV can differ, since a flatter band nearby can outweigh that state.", "The rest of the states lies in shells that aren't named, such as most elements' outer s, or in no orbital, as between the atoms. Most metals' empty p shells aren't projected on, so their neighbours' counts and shares take in part of that weight.", "The d shell of Eu is wide enough to take in part of the neighbours' states, so its weight in the filled states can be too high.", "These states are calculated without spin–orbit coupling, which would split Eu 4f and I 5p.", "The remaining notes are on the crystal's structure and ground state.", "r²SCAN can make the volume of a compound of divalent Eu 5% too small.", "r²SCAN puts europium's filled 4f states too high, so the real gap may be much wider than r²SCAN's.", "With spin–orbit coupling a gap in r²SCAN+rVV10 is usually too narrow, so it needn't be nearer the real one than the gap without.", "r²SCAN+rVV10 can choose the wrong magnetic order, or give one to a crystal that really has none."], "caution": "The crystal's structure or ground state is in some doubt; see the notes after the results.", "values": {"filled_shells": {"Eu 5d": {"electrons_per_atom": 1.0, "centre_eV": -4.48, "lower_mark_eV": -5.7, "upper_mark_eV": -2.8}, "Eu 4f": {"electrons_per_atom": 7.0, "centre_eV": -0.2, "lower_mark_eV": -0.3, "upper_mark_eV": -0.1}, "O 2p": {"electrons_per_atom": 4.8, "centre_eV": -4.38, "lower_mark_eV": -5.2, "upper_mark_eV": -3.7}, "I 5p": {"electrons_per_atom": 5.3, "centre_eV": -4.2, "lower_mark_eV": -5.6, "upper_mark_eV": -3.1}}, "shares_within_0.3_eV_of_the_valence_band_top_percent": {"Eu 4f": 98, "Eu 5d": 1}, "shares_within_0.3_eV_of_the_conduction_band_bottom_percent": {"Eu 5d": 70, "I 5p": 4, "Eu 4f": 2, "O 2p": 1, "the rest": 23}, "shares_of_the_highest_filled_state_percent": {"Eu 4f": 95, "I 5p": 2, "Eu 5d": 2, "O 2p": 2}, "shares_of_the_lowest_empty_state_percent": {"Eu 5d": 72, "I 5p": 2, "Eu 4f": 2, "O 2p": 2, "the rest": 23}, "other_spins_edge_below_the_valence_band_top_eV": 2.67, "other_spins_edge_above_the_conduction_band_bottom_eV": 0.56, "top_and_bottom_have_opposite_spins": false}, "structure": {"cell": {"a": 10.336, "c": 7.951}, "sites": [["Eu", "2b", "1/3", "2/3", 0], ["Eu", "6c", 0.2062, 0.7938, 0.3893], ["O", "2b", "1/3", "2/3", 0.2961], ["I", "6c", 0.1343, 0.8657, 0.0115], ["I", "6c", 0.465, 0.535, 0.6956]], "relaxed_in": "r²SCAN+rVV10", "starting_structure": "a measured one from the Crystallography Open Database"}, "ground_state": {"method": "r²SCAN+rVV10", "program": "our DFT code", "energy_above_hull_meV_per_atom": 0, "magnetic_order": "ferromagnetic"}, "notes_on_the_results": {"notes": ["The remaining notes are on the crystal's structure and ground state.", "The ground state's band edges weren't searched for again with spin–orbit coupling, so its gap with that may be too wide."]}, "run_times": {"this_property": ["Our DFT code, r²SCAN+rVV10 single point with density of states (22 atoms, 36 k-points, 7×7×7 k-mesh for the density of states, spin-polarised): 5.5 min on 16 vCPUs (AMD EPYC)."]}}